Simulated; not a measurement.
{"formula": "Ti4TaN4", "space_group": "I4/m", "property": "surface energy and work function", "of": {"face": "(1 1 0)", "terminations": ["Ta, with TiN at 0.96 Å beneath it as cut", "TiN, with TiN at 0.95 Å and TiN at 1.85 Å beneath it as cut"]}, "method": {"name": "r²SCAN on a slab", "program": "dft", "known_error": "In our r²SCAN tests, work functions were 0.2 eV too low on average and up to 0.7 (37 faces of 16 crystals), and five elements' mean surface energies within 21% of measurement; compounds' are untested."}, "notes": ["The surface stress is rough: in our test on one face of a metal, it went from 0.8 to 1.9 N/m with the mesh and the thickness.", "The cut breaks 29.6 Ti–Ta (2.97 to 3.04 Å), 19.8 Ti–Ti (3.02 to 3.04 Å), 9.9 Ta–N (2.13 Å) and 9.9 Ti–N (2.12 Å) bonds per nm², for the two new faces together.", "The slab's two sides differ, so its energy and stress are their means, and any pair of numbers is in the order of the terminations.", "The slab is bare and stoichiometric. A learned potential (PET-OMat) chose its cut and starting positions, from which r²SCAN relaxed it, with its middle held. A reconstruction may have been missed, and no other thickness was tried.", "The values leave out spin–orbit coupling."], "structure": {"cell": {"a": 6.682, "c": 4.283}, "sites": [["Ti", "8h", 0.194, 0.3994, 0], ["Ta", "2a", 0, 0, 0], ["N", "8h", 0.1011, 0.6972, 0]], "relaxed_in": "r²SCAN", "starting_structure": "a calculated one from the Alexandria database", "slab": {"atoms": 27, "thickness_A": 14.2, "surface_cell": {"a": 4.28, "b": 5.19, "gamma": 65.6}}}, "values": {"mean_surface_energy_J_per_m2": 2.76, "work_function_eV": [3.48, 2.72], "mean_tensile_surface_stress_averaged_over_directions_N_per_m": 2.0, "outer_atoms_move_out_from_slab_middle_A": [{"Ta": -0.15}, {"Ti": -0.13, "N": 0.02}]}, "ground_state": {"method": "r²SCAN", "program": "dft", "energy_above_hull_meV_per_atom": 40, "magnetic_order": "none"}, "notes_on_the_results": {"notes": ["Another cut of this face gives 2.55 J/m²."]}, "run_times": {"this_property": ["The learned potential PET-OMat, first guess at the structure, which DFT may not use (9 atoms): 15 s on 4 vCPUs (Intel Xeon).", "The learned potential PET-OMat, screening and relaxations of candidate slabs, 3 runs (at most 112 atoms): from 31 s (1 face) to 2.8 min (14 faces) on 16 vCPUs (AMD EPYC), summing to 4.2 min.", "r²SCAN relaxation in a fixed cell, 4 runs (cell with vacuum, 6 steps): from 17 s (45 atoms, 36 k-points) to 51 s (27 atoms, 81 k-points) on 16 vCPUs (AMD EPYC), summing to 2.1 min.", "r²SCAN single point (45 atoms, 81 k-points, cell with vacuum): 4 s on one H100 GPU.", "r²SCAN single point, 6 runs: from 22 s to 44 s (both of those: 27 atoms, 169 k-points, cell with vacuum) on 16 vCPUs (AMD EPYC), summing to 3.2 min.", "Together these used 2.6 vCPU-hours and 4 s of an H100.", "These runs were for 4 cuts of its faces together."]}}